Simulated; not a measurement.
{"formula": "Cr5C2", "space_group": "C2/c", "property": "relaxed structure and formation energy", "method": {"name": "r²SCAN", "program": "dft", "known_error": "On magnetic metals in our tests, it missed measured formation enthalpies by 0.08 eV per atom and volumes by 2% on average. Its competing phases and elements may have used one too. Put on one zero, their energies agreed within 0.13 meV per atom in nine of ten, but about one magnetic run in fifty ended in another state."}, "notes": ["A learned potential took the relaxation's first steps, and DFT finished it. No distortion of lower symmetry was looked for, except any that an order of spins or orbitals brings, so the crystal may be unstable against one.", "The hull is built from a list of measured and predicted phases of these elements, in the same method. Most of those were relaxed by a learned potential and then loosely by DFT, which in a few left the potential's cell as it was.", "In our tests the cohesive energies of 22 transition metals missed by 0.4 eV per atom on average, and a compound carries its elements' errors in proportion.", "The states at the Fermi level are averaged over about 0.1 eV.", "A label such as Cr1 counts that element's sites, in the structure's order.", "Our list of phases has no other structure of this formula, so none was compared.", "r²SCAN puts the magnetic metals Cr, Fe and Co too low in energy beside many of their compounds, so one that has been made can seem unstable, most of all where that element is among its competing phases. In our tests, the formation energies of CoSb, Co₂P, Zr₂Co, HfCo₂, FeGe, FeSi and Cr₃Si lay about 0.1 to 0.2 eV per atom above measured ones, but those of Pt's alloys with Cr or Fe (CrPt₃, FePt, FePt₃ and Fe₃Pt) lay about as far below.", "r²SCAN can give a metal moments that are too large, or that the real one lacks, and can choose the wrong order."], "caution": "Some of these results are doubtful; see the notes after them.", "values": {"formation_energy_eV_per_atom": 0.087, "energy_above_hull_meV_per_atom": 90, "cohesive_energy_eV_per_atom": 4.58, "band_gap_eV": 0.0, "states_at_fermi_level_per_eV_per_atom": 0.64, "unenhanced_sommerfeld_coefficient_mJ_per_K2_per_mol_of_atoms": 1.5, "density_g_per_cm3": 6.96, "volume_Å3_per_atom": 9.68, "magnetic_order": "ferrimagnetic", "kind_of_order_is_decided_in_this_method": false, "net_moment_μB_per_formula_unit": 0.52, "dimensions_of_bonding": 3, "is_polar": false, "nearest_neighbours_Å": {"Cr–C": 2.03}, "neighbours": {"Cr1": "4 C (2 at 2.07 and 2 at 2.08 Å) and 10 Cr at 2.50 to 2.72 Å", "Cr2": "3 C (2 at 2.04 and 1 at 2.64 Å, the nearest two 143° apart) and 12 Cr at 2.49 to 2.79 Å [1 more C at 2.87 Å]", "Cr3": "3 C (1 at 2.03, 1 at 2.05 and 1 at 2.19 Å) and 11 Cr at 2.46 to 2.79 Å", "C": "8 Cr (7 at 2.03 to 2.19 and 1 at 2.64 Å)"}, "lowest_mixture_of_other_formulas": [{"formula": "Cr3C2", "space_group": "Pnma", "share_of_atoms": 0.714, "formation_energy_eV_per_atom": -0.004, "structure_is_from": "the Materials Project"}, {"formula": "Cr", "share_of_atoms": 0.286}], "energy_above_that_mixture_meV_per_atom": 90}, "structure": {"cell": {"a": 11.501, "b": 4.608, "c": 5.157, "beta": 97.51}, "sites": [["Cr", "4e", 0, 0.0931, 0.25], ["Cr", "8f", 0.0996, 0.4094, 0.924], ["Cr", "8f", 0.2194, 0.0924, 0.3103], ["C", "8f", 0.1125, 0.1874, 0.5876]], "relaxed_in": "r²SCAN", "before_relaxation": {"source": "a calculated one from the Alexandria database", "space_group": "C2/c", "cell": {"a": 11.53, "b": 4.564, "c": 5.143, "beta": 97.53}, "sites": [["Cr", "4e", 0, 0.0908, 0.25], ["Cr", "8f", 0.096, 0.4127, 0.9215], ["Cr", "8f", 0.2189, 0.0941, 0.3102], ["C", "8f", 0.1122, 0.1882, 0.5868]]}}, "notes_on_the_results": {"notes": ["The formation energy is relative to antiferromagnetic bcc Cr and graphite.", "The relaxed crystal is itself among the listed phases, one built by analogy with a form of Mn₅C₂.", "The magnetic order is undecided, since the lowest states are too close to rank with confidence."]}, "run_times": {"relaxation_and_ground_state": ["The learned potential PET-OMat, first guess at the structure, which DFT may not use (14 atoms): 8 s on 4 vCPUs (Intel Xeon).", "r²SCAN single point (14 atoms, 72 k-points, spin-polarised): 3.8 min on 4 vCPUs (AMD EPYC).", "r²SCAN single point, 32 runs (spin-polarised, light settings): from 31 s to 3.8 min (both of those: 14 atoms, 360 k-points) on 16 vCPUs (AMD EPYC), summing to 64 min.", "r²SCAN single point, 41 runs (14 atoms, 360 k-points, spin-polarised, light settings): 2.3 to 5.5 min each on 32 vCPUs, summing to 2.8 h.", "r²SCAN relaxation, 6 runs: from 11 s (14 atoms, 288 k-points, 8 steps) to 1.7 min (14 atoms, 240 k-points, spin-polarised, 18 steps) on 16 vCPUs (AMD EPYC), summing to 5.8 min.", "r²SCAN single point, 16 runs: from 7 s (14 atoms, 360 k-points, light settings) to 56 s (14 atoms, 720 k-points, spin-polarised) on 16 vCPUs (AMD EPYC), summing to 6.5 min.", "r²SCAN single point with band energies (14 atoms, 720 k-points, bands at 418 k-points, spin-polarised): 50 s on 16 vCPUs (AMD EPYC).", "Together these used 112 vCPU-hours."]}}